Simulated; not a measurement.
{"material": "amorphous La₂Si₂O₇", "defect": "Yb in place of La", "method": "These results are calculated by density functional theory, in the hybrid HSE06 unless a key names another functional. The film is modelled by 6 periodic cells, with no surface, which were chosen from 8 for a low energy, a wide gap and few dangling bonds. First the learned potential PET-MAD-S 1.6 quenched them from the melt at about 70 K/ps, with springs to keep hot anions from pairing. r²SCAN then aged each by keeping whichever of over 100 local disturbances lowered it, and r²SCAN+rVV10 relaxed it to zero stress. Plain r²SCAN then relaxed its atoms once more. Each site is a random La atom of a cell. The film only relaxes about the defect, and isn't melted or annealed with it, so an impurity that was there during growth may be bonded otherwise. Our plane-wave PAW DFT code relaxed each charge at fixed volume and spin, first in r²SCAN (500 eV) from distorted starts and from the neighbouring charges' structures, and then in HSE06 (450 eV) from the best of those, at Γ. Spin–orbit coupling and zero-point motion are left out. Charged cells have Kumagai and Oba's correction, and vertical levels that of Gake et al., both in our own code, with the film's dielectric constants from perturbation theory in r²SCAN, at Γ in one to three of its cells.", "known_error": "In our tests, mostly on vacancies, H and main-group guests in oxides and nitrides, a site's thermodynamic level in HSE06 moved by 0.05 eV in VASP at the same structures (root mean square), by 0.2 in a cell four times as large, and by 0.2 with 60% more starts, which moved a mean of six sites by 0.1. Most hardly moved, and a few by 1 eV or more. Those starts moved HSE06's vertical levels by 0.4 eV, and formation energies in both HSE06 and r²SCAN by 0.2, apart from two sites in Si₃N₄. Where we compared them, HSE06's gaps of such cells lay from about 1.5 eV under measured ones (SiO₂ and AlN) to about 1 over (Nb₂O₅), so whether a level near an edge is in a real film's gap isn't settled.", "check_against_measurements": "In HSE06, eleven vertical levels in amorphous oxides were 0.9 eV from measured absorption, photoemission and detrapping energies (root mean square), which misses our bar of 0.6, though an absorption also has the attraction that these leave out. The error in a change was 1.2 eV, against 2.1 for predicting none. HSE06's thermodynamic levels in two silicate glasses failed against redox potentials in melts: under 80% of pairs were in order, and changes were worse than predicting none. A melt compensates each charge and these cells don't, and the errors follow the defect's charge, by about 1 eV for each unit.", "warnings": ["Where a relaxed state has an unpaired hole on the film's anions, its spin was only tried parallel to the 4f shell's."], "definitions": "A level is the Fermi level at which two relaxed charges are equal in energy, whatever barrier lies between them. A vertical level keeps the atoms of its first charge, and has no attraction between electron and hole. Each method's edges are its own highest filled and lowest empty levels of the same cell with nothing added. They can be tail states, and they and the film's own traps can lie on the miscoordinated atoms that a fast quench leaves. U is the level at which a charge gains an electron less that at which it loses one. It is given only at sites where every carrier is on or beside the defect, and the spin on the Yb changes in both steps with no bond between anions made or broken, so its mean needn't be the difference of the mean levels. A carrier counts as spread if under about half of it lies in a sphere of 15 atoms' volume. So small a cell can't hold a shallow, hydrogen-like state. A state with no unpaired electron is spin-restricted. Each method has its own state of each charge, which is the lowest that it found, except that one with a spread carrier has to be 0.7 eV lower to count, and one with a carrier trapped elsewhere 0.5 eV. Charges that weren't tried can be lower, as the film itself can trap further carriers. A bond is any contact within 0.45 Å of the covalent radii's sum that no third atom bridges at over 80°. Formation energies have the Fermi level at the method's own valence edge, and exchange atoms with fcc Yb and double hcp La. They leave out what the glass itself gained, where undoing the defect shows a gain. If the Yb held all the change, its formal valence would be the charge plus 3. An atom's spin or share is that in its Voronoi cell.", "charges_tried": ["+1", "0", "−1"], "site": "1 of 6", "place_angstrom": [11.39, 0.55, 10.9], "bonds_of_the_La_that_was_there_in_r2scan": "O at 2.35, O at 2.43, O at 2.45, O at 2.61, O at 2.61, O at 2.63, O at 2.74 Å", "the_host_cells_atoms_by_number_of_bonds_in_r2scan": {"La": {"6": 1, "7": 9, "8": 8, "9": 2}, "O": {"2": 4, "3": 41, "4": 25}, "Si": {"4": 20}}, "structure_before_relaxing_made_from_the_r2scan_host": {"lattice_angstrom": [[11.653, -0.298, -0.091], [-0.302, 11.568, 0.179], [-0.093, 0.178, 11.72]], "positions_angstrom": {"La1": [3.05, 7.36, 1.51], "La2": [6.47, 0.7, 4.07], "La3": [3.47, 11.09, 6.94], "La4": [6.36, 5.7, 11.92], "La5": [8.95, 8.42, 9.09], "La6": [4.01, 3.7, 6.88], "La7": [3.03, 3.12, 10.58], "La8": [7.84, 4.84, 3.77], "La9": [9.63, 1.43, 6.59], "La10": [5.71, 7.01, 6.27], "La11": [9.17, 8.69, 0.76], "La12": [8.57, 8.97, 4.64], "La13": [1.83, 1.69, 4.44], "La14": [5.5, 8.92, 10.52], "La15": [0.8, 5.25, 5.15], "La16": [1.0, 9.19, 10.08], "La17": [8.25, 2.03, 0.75], "La18": [0.55, 9.43, 4.1], "La19": [9.4, 4.16, 9.6], "O20": [3.84, 5.47, 2.42], "O21": [8.76, 4.33, 6.16], "O22": [4.44, 1.96, 8.68], "O23": [2.73, 4.1, 4.5], "O24": [10.22, 10.45, 3.8], "O25": [8.05, 2.73, 8.0], "O26": [0.82, 5.03, 11.79], "O27": [10.61, 6.12, 10.33], "O28": [3.31, 9.56, 11.32], "O29": [4.71, 10.83, 9.09], "O30": [1.0, 10.98, 5.93], "O31": [3.72, 4.87, 9.14], "O32": [5.69, 11.17, 6.44], "O33": [7.97, -0.02, 8.05], "O34": [0.23, 3.85, 2.39], "O35": [10.78, 2.97, 7.98], "O36": [6.52, 0.99, 10.16], "O37": [7.56, 9.22, 2.39], "O38": [1.23, 7.6, 6.42], "O39": [7.45, 6.61, 2.19], "O40": [8.63, 6.14, 8.18], "O41": [8.06, 11.12, 5.7], "O42": [10.46, 9.49, 10.63], "O43": [6.14, 7.95, 4.11], "O44": [10.28, 7.98, 2.83], "O45": [1.17, 2.32, 9.37], "O46": [5.41, 7.98, 1.34], "O47": [3.39, 6.13, 6.46], "O48": [8.51, 0.49, 2.81], "O49": [10.4, 10.99, 7.6], "O50": [1.55, 3.96, 7.16], "O51": [1.65, 11.4, 3.25], "O52": [1.45, 2.31, 0.5], "O53": [10.66, 6.03, 1.2], "O54": [1.34, 11.13, 11.65], "O55": [3.66, 11.09, 1.59], "O56": [4.09, 11.18, 4.22], "O57": [7.81, 4.11, 11.17], "O58": [0.66, 1.55, 6.87], "O59": [7.17, 2.53, 5.49], "O60": [6.12, 1.41, 1.72], "O61": [10.69, 6.03, 6.61], "O62": [3.95, 0.71, 10.83], "O63": [10.16, -0.5, 1.01], "O64": [0.85, 6.93, 3.27], "O65": [4.82, 3.41, 0.33], "O66": [7.3, 9.07, 7.2], "O67": [8.18, 6.73, 5.61], "O68": [11.04, 1.25, 2.76], "O69": [9.22, 3.16, 2.77], "O70": [10.53, 2.89, 11.73], "O71": [5.28, 4.91, 4.62], "O72": [1.35, 10.97, 8.48], "O73": [6.67, 3.88, 2.0], "O74": [4.08, 6.75, 11.0], "O75": [11.21, 8.07, 8.29], "O76": [10.62, 8.46, 5.73], "O77": [5.19, 7.18, 8.74], "O78": [3.65, 8.7, 6.68], "O79": [7.6, 7.63, 10.94], "O80": [2.58, 7.3, 8.74], "O81": [3.49, 1.66, 5.88], "O82": [9.09, 1.1, 10.24], "O83": [4.41, 2.93, 3.01], "O84": [7.55, 10.25, 10.46], "O85": [6.26, 4.59, 7.09], "O86": [11.2, 2.86, 4.73], "O87": [2.76, 9.1, 3.09], "O88": [10.27, 5.47, 3.82], "O89": [0.98, 7.61, 11.83], "Si90": [9.04, 5.86, 6.67], "Si91": [5.41, 2.85, 1.72], "Si92": [0.38, 3.47, 0.78], "Si93": [0.31, 11.45, 7.35], "Si94": [5.01, 0.74, 9.56], "Si95": [6.53, 7.95, 2.53], "Si96": [10.01, -0.03, 2.56], "Si97": [7.11, 10.66, 6.96], "Si98": [7.39, 3.51, 6.77], "Si99": [7.89, 0.19, 9.69], "Si100": [11.33, 7.54, 6.81], "Si101": [3.9, 6.44, 9.42], "Si102": [0.68, 2.85, 7.93], "Si103": [2.75, 7.46, 7.09], "Si104": [-0.1, 6.41, 11.7], "Si105": [10.93, 6.48, 2.76], "Si106": [3.11, 10.69, 3.06], "Si107": [4.08, 4.46, 3.64], "Si108": [2.93, 11.05, 11.85], "Si109": [10.71, 2.8, 3.18], "Yb110": [11.39, 0.55, 10.9]}}, "gap_in_hse06_ev": 6.17, "gap_in_r2scan_ev": 4.92, "levels": [{"charges": "+1/0", "above_valence_edge_in_hse06_ev": 0.7, "below_conduction_edge_in_hse06_ev": 5.47, "above_valence_edge_in_r2scan_ev": 0.07, "notes_on_hse06": ["Here a carrier lies mainly on the film's atoms beyond the defect's first neighbours at charge +1, in a trap that the film has anyway or that the defect made."]}, {"charges": "0/−1", "above_valence_edge_in_hse06_ev": 4.06, "below_conduction_edge_in_hse06_ev": 2.11, "above_valence_edge_in_r2scan_ev": 3.02}], "vertical_levels": [{"from_charge": "0", "to_charge": "−1", "above_valence_edge_in_hse06_ev": 5.44, "below_conduction_edge_in_hse06_ev": 0.72}, {"from_charge": "−1", "to_charge": "0", "above_valence_edge_in_hse06_ev": 2.62, "below_conduction_edge_in_hse06_ev": 3.54}], "states_in_hse06": [{"charge": "+1", "unpaired_electrons": 2, "carriers": "some trapped elsewhere in the film", "lowest_of_the_charges_tried_at_fermi_levels": "below 0.70 eV", "formation_energy_in_r2scan_ev": 1.51, "correction_included_in_hse06_ev": 0.11, "bonds_of_the_added_Yb": "O at 2.22, O at 2.23, O at 2.29, O at 2.32, O at 2.39, O at 2.40 Å", "atoms_with_most_spin": [{"atom": "Yb110", "spin": 0.99}, {"atom": "O71", "spin": 0.69, "from_the_added_atom_angstrom": 8.5, "bonds": "Si at 1.68, La at 2.73, La at 2.81 Å"}, {"atom": "O20", "spin": 0.18, "from_the_added_atom_angstrom": 6.8, "bonds": "Si at 1.58, La at 2.32 Å"}, {"atom": "O85", "spin": 0.14, "from_the_added_atom_angstrom": 7.8, "bonds": "Si at 1.62, La at 2.43, La at 2.67 Å"}], "other_minima": [{"uncorrected_energy_over_this_in_hse06_ev": 0.48, "unpaired_electrons": 2}], "unpaired_electrons_tried_in_either_method": [2], "starts": {"HSE06": 3, "r²SCAN": 8}, "largest_force_ev_per_angstrom": 0.029, "relaxed_positions_of_atoms_that_moved_over_0.15_angstrom": {"La2": [6.53, 0.58, 3.98], "La6": [3.9, 3.67, 7.07], "La8": [8.0, 4.89, 3.68], "O22": [4.5, 2.07, 8.79], "O24": [10.19, 10.36, 3.65], "O25": [7.93, 2.76, 7.87], "O27": [10.68, 5.91, 10.28], "O42": [10.35, 9.24, 10.66], "O45": [1.03, 2.29, 9.48], "O53": [10.77, 5.92, 1.16], "O54": [1.23, 11.29, 11.5], "O55": [3.51, 11.22, 1.54], "O59": [7.26, 2.46, 5.28], "O63": [10.34, -0.34, 0.93], "O68": [11.09, 1.22, 2.94], "O71": [5.31, 5.15, 4.46], "O81": [3.43, 1.66, 6.03], "O85": [6.14, 4.51, 6.66], "Si98": [7.37, 3.46, 6.55], "Si108": [2.82, 11.15, 11.79], "Yb110": [11.45, 0.81, 11.05]}}, {"charge": "0", "unpaired_electrons": 1, "carriers": "on or beside the defect", "lowest_of_the_charges_tried_at_fermi_levels": "above 0.70 eV and below 4.06 eV", "formation_energy_in_r2scan_ev": 1.58, "bonds_of_the_added_Yb": "O at 2.23, O at 2.23, O at 2.29, O at 2.33, O at 2.38, O at 2.39 Å", "atoms_with_most_spin": [{"atom": "Yb110", "spin": 0.99}], "unpaired_electrons_tried_in_either_method": [1], "starts": {"HSE06": 1, "r²SCAN": 10}, "largest_force_ev_per_angstrom": 0.046, "relaxed_positions_of_atoms_that_moved_over_0.15_angstrom": {"O24": [10.18, 10.38, 3.67], "O27": [10.66, 5.96, 10.31], "O28": [3.18, 9.64, 11.28], "O42": [10.35, 9.25, 10.66], "O45": [1.03, 2.26, 9.49], "O50": [1.6, 3.92, 7.32], "O54": [1.23, 11.3, 11.51], "O55": [3.53, 11.18, 1.52], "O63": [10.34, -0.34, 0.96], "O68": [11.05, 1.24, 2.94], "Si108": [2.82, 11.14, 11.77], "Yb110": [11.44, 0.82, 11.07]}}, {"charge": "−1", "unpaired_electrons": 0, "carriers": "on or beside the defect", "lowest_of_the_charges_tried_at_fermi_levels": "above 4.06 eV", "formation_energy_in_r2scan_ev": 4.6, "correction_included_in_hse06_ev": 0.17, "bonds_of_the_added_Yb": "O at 2.33, O at 2.40, O at 2.49, O at 2.50, O at 2.50, O at 2.69 Å", "unpaired_electrons_tried_in_either_method": [0], "starts": {"HSE06": 1, "r²SCAN": 10}, "largest_force_ev_per_angstrom": 0.014, "relaxed_positions_of_atoms_that_moved_over_0.15_angstrom": {"La5": [8.9, 8.23, 9.13], "O40": [8.64, 5.99, 8.2], "O42": [10.33, 9.19, 10.64], "Yb110": [11.42, 0.73, 11.08]}}]}